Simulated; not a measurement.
{"formula": "MoN", "space_group": "P6_3/mmc", "property": "dilute substitutional solute", "of": {"solute": "Ta", "on_the_site_of": "Mo"}, "method": {"name": "r²SCAN supercell, relaxed in a fixed cell and corrected for its strain", "program": "dft", "known_error": "In pure non-magnetic metals, plain r²SCAN missed 22 measured heats of solution by 0.13 eV on average and up to 0.5, 32 changes of volume by 0.6 Å³ and up to 3.8, with transition metals' the worst, and 18 bindings with a vacancy by 0.07 eV and up to 0.2, and all three heats at saturation were 0.3 to 0.7 eV too high; no compound was checked."}, "notes": ["One atom of Ta took the place of one of Mo in a supercell of 96 atoms that repeats every 9.9 Å, and the atoms were relaxed in the fixed cell. Each of two unlike sites was calculated.", "No site between the atoms was calculated. Each relaxation kept its starting symmetry, so a lower form with less would have been missed. Zero-point motion and the entropy of vibrations are left out.", "An element's sites are numbered in the order in which the structure lists them."], "caution": "The crystal's structure or ground state is in some doubt; see the notes after the results.", "structure": {"cell": {"a": 2.846, "c": 11.392}, "sites": [["Mo", "2a", 0, 0, 0], ["Mo", "2b", 0, 0, 0.25], ["N", "4f", "1/3", "2/3", 0.1302]], "relaxed_in": "r²SCAN", "starting_structure": "a calculated one from the Materials Project"}, "values": {"replaces": "Mo", "site": ["Mo", "2b", 0, 0, 0.25], "heat_of_solution_from_its_element_eV": -1.95, "chemical_potential_of_the_replaced_atom_for_that_heat_from_its_element_eV": 0.0, "heat_of_solution_at_saturation_eV": -0.32, "change_of_volume_Å3_per_solute_atom": 1.5}, "ground_state": {"method": "r²SCAN", "program": "dft", "energy_above_hull_meV_per_atom": 47, "magnetic_order": "none"}, "notes_on_the_results": {"notes": ["Its heat of solution on Mo2 is −1.95 eV, counted from bcc Ta (space group Im-3m), so dissolving it gives off heat. That is for the growth of the host that favours the solute most, with a chemical potential, counted from the element at 0 K, of 0.00 eV for Mo, in equilibrium with solid Mo₅N₆ (structure by analogy). It would be −1.28 eV on Mo1. At saturation the heat on Mo2 is −0.32 eV, with chemical potentials, counted from the elements at 0 K, of −1.63 eV for Ta and 0.00 eV for Mo, in equilibrium with solid TaN from the Materials Project. With little or no cost even then, it may dissolve far beyond the dilute limit, or form a compound that isn't listed. The other elements' sites weren't calculated, and may be cheaper. The host lies 47 meV per atom above its competing phases, which set the chemical potentials. Its own atoms' are on average that much higher, and one element's may be several times that, which would shift the heats.", "Relaxing moves the nearest atoms: 6 N by under 0.01 Å on average. By the cell's stress and the host's bulk modulus, each atom of Ta would swell the crystal by 1.5 Å³, or 15% of a mean atom's volume. The Ta has next to no moment.", "The remaining notes are on the crystal's structure and ground state.", "Another structure of this formula, a measured one (COD 1532798) in space group P6_3mc, lies 14 meV per atom below the crystal."]}, "run_times": {"this_property": ["Choice of a supercell: 2 s on 16 vCPUs (Intel Xeon).", "r²SCAN single point, 3 runs (8 atoms, 2,160 k-points): 9 to 11 s each on 4 vCPUs (AMD EPYC), summing to 30 s.", "r²SCAN single point, 4 runs (96 atoms): from 48 s (3×3×3 k-mesh, spin-polarised) to 2.0 min (180 k-points) on 16 vCPUs (AMD EPYC), summing to 5.4 min.", "r²SCAN relaxation in a fixed cell, 4 runs (96 atoms, 3×3×3 k-mesh): from 33 s (4 steps) to 71 s (5 steps) on 16 vCPUs, summing to 3.1 min.", "Together these used 2.3 vCPU-hours.", "Its runs, timed or not, include those on the perfect crystal, but not any shared ones behind its elements' energies and its competing phases."]}}